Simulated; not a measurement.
{"formula": "TaPt3Cu", "space_group": "C2/c", "property": "orbital make-up of the electronic states", "method": {"name": "r²SCAN, with Löwdin's projections of the states", "program": "our DFT code", "known_error": "In our tests on 61 crystals, our DFT code and VASP agreed within 0.05 eV on a centre and 1 point on a share nine times in ten, but another choice of orbitals often changes a share by 10 to 60% of itself, and typically moves a centre by 0.1 eV, or by 0.3 for an early metal's d and 0.7 for a metal's p."}, "notes": ["Our DFT code projects the states on free atoms' orbitals, made orthogonal by Löwdin's method, and our own script averages over energy, so counts and shares are approximate.", "A shell's centre is the mean energy of the middle 80% of its filled states, over all its element's atoms, and its marks are the means around their 10% and 90% points. Its count includes its share of the bonds, so a formally empty shell has one too.", "Energies are from the Fermi level, and states are counted down to −12 eV, or −17 for Ta 5d. A shell may have gaps between its marks, so its centre is a mean and needn't be a level. Weight in a distant band can pull a mark far out, and the centre too.", "Densities of states are of both spins, and are converged to about 5%, except beside narrow peaks and in dips. Those at the Fermi level are averaged over about 0.1 eV, so beside a steep edge they take in its tail.", "The rest of the states lies in shells that aren't named, such as most elements' outer s, or in no orbital, as between the atoms. Most metals' empty p shells aren't projected on, so their neighbours' counts and shares take in part of that weight.", "These states are calculated without spin–orbit coupling, which would split Pt 5d and Ta 5d."], "structure": {"cell": {"a": 4.729, "b": 14.115, "c": 4.71, "beta": 107.69}, "sites": [["Ta", "4e", 0, 0.1473, 0.25], ["Pt", "4e", 0, 0.556, 0.25], ["Pt", "4e", 0, 0.7496, 0.25], ["Pt", "4e", 0, 0.9457, 0.25], ["Cu", "4e", 0, 0.3524, 0.25]], "relaxed_in": "r²SCAN", "starting_structure": "a calculated one from the Alexandria database"}, "values": {"filled_shells": {"Ta 5d": {"electrons_per_atom": 3.9, "centre_eV": -3.52, "lower_mark_eV": -6.4, "upper_mark_eV": -0.5}, "Pt 5d": {"electrons_per_atom": 8.9, "centre_eV": -3.78, "lower_mark_eV": -6.1, "upper_mark_eV": -1.3}, "Cu 3d": {"electrons_per_atom": 9.7, "centre_eV": -2.81, "lower_mark_eV": -4.5, "upper_mark_eV": -1.5}}, "states_at_the_fermi_level_per_eV_per_atom": 0.45, "mean_states_per_eV_per_atom_in_ranges_from_the_fermi_level": {"−1.5 to 0 eV": 0.79, "−0.3 to 0 eV": 0.49, "0 to 0.3 eV": 0.43, "0 to 1.5 eV": 0.39}, "shares_at_the_fermi_level_percent": {"Pt 5d": 44, "Ta 5d": 29, "Cu 3d": 6, "the rest": 20}, "states_at_the_fermi_level_per_eV_per_atom_of_its_element": {"Ta 5d": 0.66, "Pt 5d": 0.33, "Cu 3d": 0.14}}, "ground_state": {"method": "r²SCAN", "program": "our DFT code", "energy_above_hull_meV_per_atom": 63, "magnetic_order": "none"}, "notes_on_the_results": {"notes": ["Within 1.5 eV of the Fermi level the density of states, per eV and atom and averaged over about 0.1 eV, is highest (1.16) at the lower end of that range. Within 1.5 eV of the Fermi level it is lowest (0.23) at +0.90 eV."]}, "run_times": {"this_property": ["Our DFT code, r²SCAN single point with density of states (10 atoms, 8×8×8 k-mesh, 15×15×15 k-mesh for the density of states): 90 s on 16 vCPUs (Intel Xeon)."]}}